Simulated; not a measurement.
{"step": "Ir(C2H4)2(acac)* → Ir(CH3C(O)CHC(CH2)O)(C2H4)2* + H*", "abbreviations": {"acac": "acetylacetonate, C5H7O2"}, "face": "Ir(100)", "about": "Part of a network of reactions for the thermal atomic layer deposition of Ir on itself. The slab was cut from the crystal at rev-vdW-DF2's lattice (a = 3.859 Å), and is 7.7 Å thick, with its lowest 60% of atoms held. In rev-vdW-DF2 its surface energy is 22% above that of the lowest face that was tried, (111). In rev-vdW-DF2's tests of this slab with Cl, CO and an adatom, a finer k-mesh than the energies' moved an energy of adsorption by up to 0.009 eV (0.5%), a wider cell (where the site was the same) by 0.02 eV (0.9%), and more held layers by 0.06 eV (3.3%), where the percentages are of those energies' mean size. This face is as it was cut. A real clean Ir(100) takes on a denser, nearly hexagonal top layer, which many adsorbates undo, and which wasn't calculated.", "method": "Plane-wave PAW DFT in our DFT code. rev-vdW-DF2 made the structures and vibrations, from starts that learned potentials proposed, and r²SCAN+rVV10, optB88-vdW and RPBE are single points on those structures. optB88-vdW is close kin to rev-vdW-DF2, so their agreement shows little, and RPBE has no dispersion, so it binds large fragments too weakly. A star marks what is adsorbed. Each fragment is alone in its cell on a clean face, where a film that grows is crowded and rough. Energies are electronic, with no zero-point energy unless they say so. The slab is Ir125, with its lowest 75 atoms held, in a cell of 1.86 nm² by 25 Å, with a dipole correction. Its k-mesh is 2×2 shifted for structures and 3×3 shifted for energies, which are extrapolated from a Gaussian smearing of 0.2 eV. Each energy had a search for lower electronic states. rev-vdW-DF2's also tested for a magnet, and the other methods have spin only where it found one. Wavenumbers are with the slab held still, so by the reduced mass the stretch of a bond to one of its atoms is too low, by up to about half where that atom is much the lighter. Reactants and products are each at their lowest found, and apart, from runs that aren't among those timed here. For a metal complex that any cycle doses, a whole silane, H2, O2, O3 and N2O, that is only among the forms in which it lands from the gas. Free molecules and solids were relaxed in rev-vdW-DF2 too, in cells and meshes of their own, and each method has one cutoff for them and the slab. Atoms count as bonded within 1.22 times the sum of their covalent radii plus 0.1 Å, and hollows of different stacking aren't told apart.", "search": "The learned potential PET-MAD began 18 scans and 40 guesses with the bonds half made, and refined the lowest, which it also tried at 24 other places. Another learned potential climbed from 32 copies of the lowest tops. DFT tried 3 of the lowest paths, and a lower one may exist. Moves between sites and conformers are taken to be faster than the step. One calculator jumped between all these structures, which is the likely cause of any warning on its trajectory's energy.", "known_errors": ["Against 15 barriers of small molecules on Ru, Rh, Ir and NiAl, derived from measurements (three are those of functionals that match molecular beams, one of them RPBE), the mean absolute error was 0.41 eV (46% of the mean size) in rev-vdW-DF2, 0.50 (55%) in r²SCAN+rVV10, 0.35 (39%) in optB88-vdW and 0.16 (18%) in RPBE. On average rev-vdW-DF2 put the 7 from the gas 0.56 eV (77%) too low, the 5 splittings on the surface 0.29 eV (31%) too low and the 3 recombinations 0.28 eV (22%) too high. In rev-vdW-DF2, 29 differences between them of over 0.2 eV (0.87 on average) were 58% off, and 86% had the right sign. So rev-vdW-DF2 missed our pass mark (0.2 eV and 25%, with differences under 50% off and 85% right in sign). RPBE met it. Trends between faces are barely tested. No measured case had a halogen, a precursor or a large ligand, or was on Mo or a silicide.", "In all 26 whole reactions that were checked against tabulated enthalpies (of metal halides, carbonyls and RuO₄), all four methods put the way from the gaseous precursor to the film too far uphill, by a mean 1.6 to 1.9 eV a molecule (47% to 57% of the mean size). Their spread doesn't show this error, and how it's shared among the steps is unknown.", "A random 162 steps were searched again on PET-MAD alone, about three times as hard and from another seed. In rev-vdW-DF2 its top was over 0.1 eV lower (about 14% of a typical barrier) in 24, and that much higher in 11. Only 10 of the lower ones were converged saddles that lead to the products, and those were at most 0.5 eV lower.", "As a test of the program alone, VASP made r²SCAN+rVV10 single points on the same structures for 1099 steps of smaller fragments without spin. Its barriers differed from our DFT code's by a mean 0.004 eV (0.6% of their mean size), and by at most 0.03."], "outcome": "The top is a saddle that was converged on DFT's forces, with a negative curvature along its mode. DFT relaxations from its two sides gave the structures before and after it. Those could stop at 0.05 eV/Å, so either may be a shelf and no true minimum.", "top_above_the_reactants_eV": {"rev-vdW-DF2": 0.58, "r²SCAN+rVV10": 0.49, "optB88-vdW": 0.69, "RPBE": 0.74, "range": "0.25 eV, 40% of their mean size (0.20 eV without RPBE)"}, "top_above_the_free_molecule_eV": {"rev-vdW-DF2": -3.01, "r²SCAN+rVV10": -3.8, "optB88-vdW": -2.77, "RPBE": 0.07, "range": "3.87 eV, 160% of their mean size (1.03 eV without RPBE)", "signs": "differ, but only by RPBE's"}, "reaction_energy_eV": {"rev-vdW-DF2": -0.86, "r²SCAN+rVV10": -1.0, "optB88-vdW": -0.81, "RPBE": -0.92, "range": "0.19 eV, 21% of their mean size (0.19 eV without RPBE)", "signs": "agree"}, "rates": {"about": "By transition-state theory, at kT/h over the highest in free energy of the top and the two sides, with no tunnelling, diffusion or count of equivalent paths. Where two fragments meet, a constant is per site, and is to be multiplied by both coverages. The adsorbate's atoms vibrate harmonically on a rigid slab, with imaginary modes and those under 50 cm⁻¹ raised to that, which understates the entropy of what is loosely bound.", "°C": [200, 300, 400], "forward": {"rev-vdW-DF2_zero_point_change_to_the_top_eV": -0.15, "rev-vdW-DF2_prefactor_over_the_top_at_300_°C_per_s": "4.4e+12", "log10_rate_constant_per_s": {"rev-vdW-DF2": [8.0, 8.9, 9.5], "r²SCAN+rVV10": [9.0, 9.7, 10.2], "optB88-vdW": [6.8, 7.9, 8.6], "RPBE": [6.3, 7.4, 8.3], "range": [2.7, 2.3, 1.9], "range_without_RPBE": [2.2, 1.8, 1.6]}}, "backward": {"rev-vdW-DF2_zero_point_change_to_the_top_eV": 0.04, "rev-vdW-DF2_prefactor_over_the_top_at_300_°C_per_s": "2.3e+12", "log10_rate_constant_per_s": {"rev-vdW-DF2": [-3.5, -0.7, 1.3], "r²SCAN+rVV10": [-3.9, -1.1, 0.9], "optB88-vdW": [-4.1, -1.2, 0.8], "RPBE": [-5.8, -2.6, -0.4], "range": [2.3, 1.9, 1.7], "range_without_RPBE": [0.6, 0.5, 0.5]}}, "from_the_gas": {"about": "Of an ideal gas that is trapped at every collision, and then either leaves or takes this step, on 15 sites a nm².", "collisions_per_site_and_s_at_10_Pa": [4300.0, 3900.0, 3600.0], "log10_chance_per_collision": {"rev-vdW-DF2": [0.0, 0.0, 0.0], "r²SCAN+rVV10": [0.0, 0.0, 0.0], "optB88-vdW": [0.0, 0.0, 0.0], "RPBE": [-6.3, -6.5, -6.5], "range": [6.3, 6.5, 6.5], "range_without_RPBE": [0.0, 0.0, 0.0]}}}, "in_rev-vdW-DF2": {"apart": {"Ir(C2H4)2(acac)*": "Ir to 4 Ir; C to 1 Ir (×3); H to 1 Ir; O to 1 Ir", "Ir(CH3C(O)CHC(CH2)O)(C2H4)2*": "Ir to 4 Ir; C to 2 Ir; H to 1 Ir; C to 1 Ir (×2); O to 1 Ir", "H*": "H to 2 Ir"}, "along_the_path": {"before": {"eV_against_the_top_on_the_structures_mesh": -0.64, "parting_C23–H25_Å": 1.1, "bonded": "Ir to 4 Ir; C to 2 Ir; H to 1 Ir; C to 1 Ir (×2); O to 1 Ir"}, "top": {"eV_against_the_top_on_the_structures_mesh": 0.0, "parting_C23–H25_Å": 1.37, "bonded": "Ir to 4 Ir; C to 2 Ir; H to 1 Ir (×2); C to 1 Ir (×3); O to 1 Ir"}, "after": {"eV_against_the_top_on_the_structures_mesh": -1.0, "parting_C23–H25_Å": 3.09, "bonded": "Ir to 4 Ir; C to 2 Ir; H to 1 Ir; C to 1 Ir (×3); H to 2 Ir; O to 1 Ir"}}, "at_the_top": {"bonds_to_the_slab_Å": {"Ir1–Ir(s)": [2.74, 2.75, 2.75, 2.78], "C5–Ir(s)": [2.09, 2.44], "H7–Ir(s)": [1.87], "C20–Ir(s)": [2.21], "C22–Ir(s)": [2.17], "C23–Ir(s)": [2.27], "H25–Ir(s)": [1.73], "O27–Ir(s)": [2.1]}, "own_bonds_Å": {"Ir1–C2": 2.13, "C2–C5": 1.5, "C5–H7": 1.19, "Ir1–C8": 2.2, "Ir1–C11": 2.17, "C8–C11": 1.41, "C14–C18": 1.5, "Ir1–O19": 2.21, "C18–O19": 1.26, "C18–C20": 1.47, "C20–C22": 1.49, "C22–C23": 1.47, "C23–H25": 1.37, "Ir1–O27": 2.2, "C22–O27": 1.38}, "bader_charge_e": -0.2, "bader_charges_e": {"Ir1": 0.56, "C2": -0.08, "C5": -0.19, "C8": -0.08, "C11": -0.09, "C14": 0.0, "C18": 0.83, "O19": -1.08, "C20": -0.12, "C22": 0.47, "C23": -0.08, "O27": -0.98}, "work_function_eV": {"clean": 5.81, "with_it": 4.58}, "d_band_centre_of_the_bonded_atoms_when_clean_eV": -2.03, "largest_move_of_a_slab_atom_Å": 0.22, "wavenumbers_cm-1": "536i 61 82 85 94 114 120 130 147 159 165 183 186 218 226 234 245 299 302 350 359 388 437 452 460 465 530 540 574 597 617 709 734 759 776 798 851 885 916 923 965 976 980 997 1010 1032 1034 1111 1115 1142 1161 1179 1192 1199 1204 1220 1334 1352 1368 1389 1395 1395 1416 1420 1473 1474 1698 2014 2915 2931 2949 2956 2994 2998 3003 3022 3035 3038 3085 3100 3124", "structure_Å": "Ir1 0.00 0.00 2.01; C2 -0.85 -1.80 2.76; H3 -0.01 -2.43 3.11; H4 -1.43 -1.43 3.63; C5 -1.76 -2.53 1.83; H6 -2.82 -2.50 2.11; H7 -1.49 -3.69 1.87; C8 1.85 -0.61 3.02; H9 2.02 -1.69 2.97; H10 2.68 0.00 2.65; C11 0.95 -0.08 3.97; H12 1.07 0.95 4.31; H13 0.41 -0.73 4.66; C14 -3.08 2.96 3.38; H15 -2.96 3.06 4.47; H16 -3.35 3.93 2.95; H17 -3.88 2.23 3.19; C18 -1.78 2.44 2.82; O19 -1.54 1.22 3.04; C20 -0.90 3.42 2.16; H21 -1.10 4.42 2.59; C22 0.57 3.19 2.02; C23 1.51 4.23 2.47; H24 1.06 5.06 3.03; H25 1.99 5.07 1.50; H26 2.45 3.85 2.89; O27 1.09 1.91 2.03; Ir(s) -1.44 -1.38 0.11; Ir(s) -1.42 1.27 -0.02; Ir(s) 1.31 -1.42 0.06; Ir(s) 1.39 1.30 0.04; Ir(s) -1.40 -4.17 0.06; Ir(s) -1.45 4.01 0.09; Ir(s) 1.32 4.12 0.21"}}, "notes": ["Whatever has over nine atoms other than H is in a wider cell than the rest. Each energy is taken against its own cell's clean slab."], "doubts": ["Some of these results are doubtful; see the notes after them."], "notes_on_the_results": {"doubts": ["On PET-MAD the molecule broke as it landed in 34 of 112 tries, so it probably also has a faster way to split than this one."]}, "run_times": ["a search for a fragment's poses with the learned potential PET-MAD (152 atoms): 2,824 s on 16 vCPUs (AMD EPYC).", "a search for a step's saddles with the learned potential PET-MAD (152 atoms): 983 s on 16 vCPUs (AMD EPYC).", "rev-vdW-DF2 search for a saddle and its ends in our DFT code, with the learned potential PET-MAD choosing the steps (152 atoms): 5,474 s on 16 vCPUs (Intel Xeon).", "rev-vdW-DF2 relaxation of a slab in our DFT code (125 atoms): 186 s on 16 vCPUs (Intel Xeon).", "a run of our DFT code that needed more memory, 2 runs (125 to 152 atoms): 356 to 450 s each on 16 vCPUs (Intel Xeon).", "rev-vdW-DF2 single point on a slab in our DFT code, with a search for lower electronic states, 2 runs (125 to 152 atoms): 863 to 1,002 s each on 32 vCPUs (Intel Xeon).", "r²SCAN+rVV10 single point on a slab in our DFT code, with a search for lower electronic states, 2 runs (125 to 152 atoms): 405 to 670 s each on 16 vCPUs (AMD EPYC, Intel Xeon).", "optB88-vdW single point on a slab in our DFT code, with a search for lower electronic states, 2 runs (125 to 152 atoms): 155 to 185 s each on 16 vCPUs (AMD EPYC).", "RPBE single point on a slab in our DFT code, with a search for lower electronic states, 2 runs (125 to 152 atoms): 147 to 231 s each on 16 vCPUs (AMD EPYC, Intel Xeon).", "rev-vdW-DF2 single point on a slab in our DFT code, with a search for lower electronic states (125 atoms): 291 s on 16 vCPUs (Intel Xeon).", "searches for saddles and their ends with a learned potential, and not DFT (152 atoms): 29 s on one shared H100.", "rev-vdW-DF2 force constants of an adsorbate by finite differences in our DFT code, 5 runs (152 atoms): 1,579 to 4,711 s each on 16 vCPUs (AMD EPYC, Intel Xeon)."]}